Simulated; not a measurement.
{"formula": "YbCr4Al8", "space_group": "I4/mmm", "property": "a calculation that gave no result", "of": {"calculation": "the Boltzmann equation for a magnet"}, "method": {"name": "An attempt at harmonic phonons and their coupling to each spin's electrons by linear response in PBEsol, without spin–orbit coupling, and then at the Boltzmann equation", "program": "dft"}, "notes": ["The remaining notes are on the crystal's structure and ground state.", "r²SCAN binds trivalent Yb too weakly, by about 0.6 eV for each Yb atom beyond its usual error, and divalent YbCl₂ by 0.4, in our tests against measurement. It also puts Yb's filled 4f levels too high, which narrows the gap of a compound of divalent Yb or closes it. r²SCAN puts the magnetic metals Cr, Fe and Co too low in energy beside many of their compounds, so one that has been made can seem unstable, most of all where that element is among its competing phases.", "r²SCAN can give a metal moments that are too large, or that the real one lacks, and can choose the wrong order."], "caution": "The crystal's structure or ground state is in some doubt; see the notes after the results.", "structure": {"cell": {"a": 9.015, "c": 5.206}, "sites": [["Yb", "2a", 0, 0, 0], ["Cr", "8f", 0.25, 0.25, 0.25], ["Al", "8i", 0.3467, 0, 0], ["Al", "8j", 0.2749, 0.5, 0]], "relaxed_in": "r²SCAN", "starting_structure": "a calculated one from the Materials Project"}, "ground_state": {"method": "r²SCAN", "program": "dft", "energy_above_hull_meV_per_atom": 5, "magnetic_order": "antiferromagnetic"}, "notes_on_the_results": {"notes": ["No value is given. PBEsol loses or turns 41% of its moments, so the response would be of another state than the ground state's. Either state may be the real one. PBEsol treats the f electrons of Yb as ordinary band electrons, which is wrong where they are nearly localised. Its electrons' response to the phonons didn't converge. The run wasn't on the structure given, but on the one to which it relaxes again in PBEsol.", "The remaining notes are on the crystal's structure and ground state.", "Spin–orbit coupling takes the ground state's density of states at the Fermi level from 0.38 to 0.95 per eV per atom. So large a change may come from a sharp peak, and is then unreliable."]}, "run_times": {"this_calculation": ["PBEsol single point (26 atoms, 24 k-points, spin-polarised): 33 s on 4 vCPUs (Intel Xeon).", "PBEsol single point (26 atoms, 250 k-points, spin-polarised): 22 s on 16 vCPUs (Intel Xeon).", "PBEsol relaxation (26 atoms, 80 k-points, spin-polarised, 6 steps): 11 s on 16 vCPUs (AMD EPYC).", "PBEsol DFPT electron–phonon coupling with its ground state and Boltzmann resistivity, with its SCF unconverged (26 atoms, 108 k-points, 4-point q-mesh, spin-polarised): 31 min on 60 vCPUs (Intel Xeon).", "Together these used 31 vCPU-hours."]}}